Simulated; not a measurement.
{"formula": "NdAlGe", "space_group": "I4_1md", "property": "the elastic constants, and the bulk, shear and Young's moduli, in a hybrid", "method": {"name": "small strains in a hybrid, starting from the crystal as relaxed in r²SCAN0", "program": "dft", "run_in": "r²SCAN0", "as_run": ["The DFT code strained the relaxed crystal in r²SCAN0. Its stresses are corrected for a coarse k-mesh by runs of r²SCAN. r²SCAN has next to no gap there, so a second coarse mesh checks that correction. With unscreened exchange a metal's shear constants may be further off."], "in_general": "The crystal is strained slightly along each independent direction, in the hybrid that relaxed it and its own magnetic order. Each cell's atoms are relaxed on a coarse k-mesh, and r²SCAN's change of stress on a fine one corrects for that, except in a magnetic or correlated insulator, or where a strain nearly closes r²SCAN's gap. The moduli are Hill's means at 0 K. The DFT code relaxes the crystal and each strained cell's atoms, and gives the stresses. Our own scripts combine them and fit the constants.", "caveats": ["Those differ slightly, which adds to the error of any difference between the runs, and can by itself fail a check.", "Our PAW files hold the 4f electrons of Nd in the core, as those of a trivalent ion, so its 4f moments and levels are left out unless a method treats that shell by name."]}, "notes": ["The DFT code strained the relaxed crystal in r²SCAN0. Its stresses are corrected for a coarse k-mesh by runs of r²SCAN. r²SCAN has next to no gap there, so a second coarse mesh checks that correction. With unscreened exchange a metal's shear constants may be further off."], "values": {"bulk_modulus_in_GPa": 88, "shear_modulus_in_GPa": 63, "Young's_modulus_in_GPa": 152}, "structure": {"cell": {"a": 4.255, "c": 14.597}, "sites": [["Nd", "4a", 0, 0, 0], ["Al", "4a", 0, 0, 0.4162], ["Ge", "4a", 0, 0, 0.5822]], "relaxed_in": "r²SCAN0", "starting_structure": "a calculated one from the Materials Project"}, "notes_on_the_results": {"notes": ["Elastic constants in GPa (atoms relaxed under strains of about 2%, x along a and y in the plane of a and b): C₁₁ = 138, C₁₂ = 58.1, C₁₃ = 50.0, C₃₃ = 209, C₄₄ = 68.7, C₆₆ = 77.5.", "A polycrystal, by Hill's mean: bulk modulus 88.0 GPa, shear modulus 62.9 GPa, Young's modulus 152 GPa, Poisson's ratio 0.21.", "With 243 k-points on the coarse mesh in place of 147, the bulk and shear moduli are 87.7 and 65.0 GPa, and single strains' stiffnesses move by up to 13%.", "Held at r²SCAN0's lattice and not its own, and with its atoms relaxed, r²SCAN gives a bulk modulus of 86.5 GPa and a shear modulus of 60.1 GPa."], "on_the_method": {"caveats": ["With 243 k-points on the coarse mesh in place of 147, the bulk and shear moduli are 87.7 and 65.0 GPa, and single strains' stiffnesses move by up to 13%."]}}, "run_times": {"this_calculation": ["r²SCAN relaxation in a fixed cell for the elastic constants, 5 runs (6 atoms, 16×16×16 k-mesh): from 53 s (4 steps) to 5.3 min (5 steps) on 16 vCPUs, summing to 12 min.", "r²SCAN0 relaxation in a fixed cell for the elastic constants, 4 runs (6 atoms, 147 k-points): from 2.6 min (3 steps) to 13 min (6 steps) on 16 vCPUs, summing to 35 min.", "r²SCAN single point for the elastic constants, 8 runs (6 atoms): from 12 s (147 k-points) to 17 s (243 k-points) on 4 vCPUs (AMD EPYC), summing to 1.9 min.", "r²SCAN single point for the elastic constants, 4 runs (6 atoms, 16×16×16 k-mesh): 17 to 35 s each on 16 vCPUs, summing to 2.0 min.", "r²SCAN0 single point for the elastic constants, 4 runs (6 atoms, 243 k-points): 97 s to 4.0 min each on 16 vCPUs, summing to 11 min.", "Together these used 16 vCPU-hours."]}}